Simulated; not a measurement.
{"material": "AlN with Be on 4.17% of the cation sites and Hf on 4.17% of the cation sites, stress-free", "series": ["AlN with 2 X on cation sites and 2 Hf on cation sites, in a cell of 48 formula units, stress-free: the element X changes", "AlN with 2 Be on cation sites and 2 X on cation sites, in a cell of 48 formula units, stress-free: the element X changes", "AlN with n Be on cation sites and n Hf on cation sites, in a cell of 48 formula units, stress-free: the number n changes"], "method": "Plane-wave PAW DFT in our DFT code, with static nuclei, in a neutral periodic cell of 48 formula units, Al44Be2Hf2N48. Structures were searched with the learned potential PET-MAD, which also proposed the steps, and relaxed on r²SCAN+rVV10's forces at the k-point (¼, ¼, ¼). Values in r²SCAN, PBEsol and LDA are each relaxed again in that functional, on its own lattice, and HSE06's are single points on the r²SCAN+rVV10 structures. Energies, gaps and charges are taken on four k-points that include Γ, after a search for lower electronic states, which also tries spin in the main method, and in the others if the gap is narrow. A gap is between the last filled and the first empty level there, a defect's included. The smooth cutoff is centred at 570 eV, or 510 eV in HSE06. The cell's size and c/a are free, and it keeps its hexagonal or cubic shape. The cations are in one fixed quasi-random arrangement. Coordinations are Hoppe's effective ones, with their weighted bond lengths. The layered structure is the wurtzite's own cell, relaxed with each column's mean buckling held at zero, so it needn't be a minimum. Rock salt and zinc blende have a quasi-random arrangement of their own. Two cells' levels are lined up by the mean electrostatic potential at their N atoms. There is no vibrational, surface or interface energy.", "known_errors": ["The checks against measurements give mean differences, for r²SCAN+rVV10 unless another method is named. Our marks were set beforehand. A value's is in brackets, and changes between compositions or stresses have to be within 50% of their size, with 80% going the right way.", "The lattice constant a, against AlScN and GaScN films: 0.8% off on 13 values (mark 1%); the changes are 31% off; 9 of 9 go the right way. This met our marks.", "The ratio c/a, against AlScN, AlBN, GaScN and ZnMgO films: 0.9% off on 20 values (mark 1.5%); the changes are 33% off; 12 of 12 go the right way. This met our marks.", "The HSE06 gap, against AlScN, AlBN, AlYN and ZnMgO films: 12% off on 13 values (mark 10%); the changes are 39% off; 7 of 8 go the right way. This missed our marks.", "The dopant's share past which rock salt is lower than wurtzite, against where it first appears in films: 33% off on 4 values (mark 25%). This missed our marks. It's 49% against 35 to 40% in AlScN, 37% against 58% in ZnMgO, and 19% against 30% in AlCrN.", "Other dopants weren't checked, nor the effects of vacancies or strain.", "VASP's r²SCAN+rVV10 differs by 1% on 7 energies (of 339 meV per formula unit on average).", "In undoped crystals, on 33 energies (of 350 meV per formula unit on average), the differences from the RPA are 3% for r²SCAN+rVV10, 5% for r²SCAN, 9% for PBEsol, 6% for LDA and 4% for HSE06.", "A doped cell's stress-free phases are searched twice, the second time harder. So a lower form may remain.", "Another quasi-random arrangement of the dopants changed 36 energies between phases by 5% on average, and 27 meV per formula unit at most."], "energy_over_the_wurtzite_phase_meV_per_formula_unit": {"layered hexagonal (held flat)": {"r²SCAN+rVV10": 199.9, "r²SCAN": 209.5, "PBEsol": 166.4, "LDA": 163.5, "HSE06": 197.6, "methods_agree_on_the_sign": "yes"}, "rock salt": {"r²SCAN+rVV10": 298.8, "r²SCAN": 339.3, "PBEsol": 208.2, "LDA": 195.4, "HSE06": 289.6, "methods_agree_on_the_sign": "yes"}, "zinc blende": {"r²SCAN+rVV10": 62.0, "r²SCAN": 62.2, "PBEsol": 57.6, "LDA": 58.6, "HSE06": 66.8, "methods_agree_on_the_sign": "yes"}}, "lowest_of_these": {"r²SCAN+rVV10": "wurtzite", "r²SCAN": "wurtzite", "PBEsol": "wurtzite", "LDA": "wurtzite", "HSE06": "wurtzite"}, "changes": {"from": "AlN, stress-free", "the layered hexagonal (held flat) phase's energy over the wurtzite phase's, in meV per formula unit": {"r²SCAN+rVV10": -17.5, "r²SCAN": -17.9, "PBEsol": -18.3, "LDA": -17.7, "HSE06": -18.3, "methods_agree_on_the_sign": "yes"}, "the rock salt phase's energy over the wurtzite phase's, in meV per formula unit": {"r²SCAN+rVV10": -2.1, "r²SCAN": -2.9, "PBEsol": -0.5, "LDA": 1.4, "HSE06": -0.8, "methods_agree_on_the_sign": "too close to tell"}, "the zinc blende phase's energy over the wurtzite phase's, in meV per formula unit": {"r²SCAN+rVV10": 14.1, "r²SCAN": 13.9, "PBEsol": 13.1, "LDA": 13.5, "HSE06": 14.5, "methods_agree_on_the_sign": "yes"}, "the wurtzite phase's gap, in eV": {"r²SCAN+rVV10": -0.37, "r²SCAN": -0.35, "PBEsol": -0.24, "LDA": -0.46, "HSE06": -0.32, "methods_agree_on_the_sign": "yes"}, "the wurtzite phase's last filled and first empty levels, in eV": {"HSE06": [0.18, -0.15]}}, "phases": {"wurtzite": {"search": "PET-MAD relaxed 51 starts, of which 51 kept this phase, and r²SCAN+rVV10 refined 2.", "r²SCAN+rVV10": {"a_A": 3.116, "c_A": 4.967, "c_over_a": 1.594, "mean_u": 0.3826, "least_and_most_buckling_of_a_column_A": [0.48, 0.64], "volume_per_cation_site_A3": 20.88, "by_element": {"Al": {"coordination": 4.0, "bond_A": 1.89, "bader_charge_e": 2.5}, "Be": {"coordination": 3.9, "bond_A": 1.834, "bader_charge_e": 1.73}, "Hf": {"coordination": 4.0, "bond_A": 2.027, "bader_charge_e": 2.33}, "N": {"coordination": 4.0, "bond_A": 1.892, "bader_charge_e": -2.46}}}, "r²SCAN": {"a_A": 3.12, "c_A": 4.974}, "PBEsol": {"a_A": 3.124, "c_A": 4.975}, "LDA": {"a_A": 3.1, "c_A": 4.935}, "gap_eV": {"r²SCAN+rVV10": 4.52, "r²SCAN": 4.55, "PBEsol": 3.87, "LDA": 3.96, "HSE06": 5.31}}, "layered hexagonal (held flat)": {"r²SCAN+rVV10": {"a_A": 3.294, "c_A": 4.178, "c_over_a": 1.268, "mean_u": 0.5, "least_and_most_buckling_of_a_column_A": [0.0, 0.0], "volume_per_cation_site_A3": 19.63, "by_element": {"Al": {"coordination": 4.6, "bond_A": 1.944, "bader_charge_e": 2.53}, "Be": {"coordination": 3.8, "bond_A": 1.871, "bader_charge_e": 1.75}, "Hf": {"coordination": 4.8, "bond_A": 2.062, "bader_charge_e": 2.35}, "N": {"coordination": 4.6, "bond_A": 1.946, "bader_charge_e": -2.49}}}, "r²SCAN": {"a_A": 3.298, "c_A": 4.185}, "PBEsol": {"a_A": 3.306, "c_A": 4.181}, "LDA": {"a_A": 3.281, "c_A": 4.141}, "gap_eV": {"r²SCAN+rVV10": 3.49, "r²SCAN": 3.51, "PBEsol": 3.0, "LDA": 2.98, "HSE06": 4.3}, "last_filled_and_first_empty_levels'_shifts_from_the_wurtzite_phase_eV": {"HSE06": [1.17, 0.15]}}, "rock salt": {"search": "PET-MAD relaxed 67 starts, of which 67 kept this phase, and r²SCAN+rVV10 refined 6.", "r²SCAN+rVV10": {"a_A": 4.064, "volume_per_cation_site_A3": 16.78, "by_element": {"Al": {"coordination": 5.9, "bond_A": 2.023, "bader_charge_e": 2.54}, "Hf": {"coordination": 5.9, "bond_A": 2.115, "bader_charge_e": 2.42}, "Be": {"coordination": 3.1, "bond_A": 1.77, "bader_charge_e": 1.75}, "N": {"coordination": 5.8, "bond_A": 2.018, "bader_charge_e": -2.5}}}, "r²SCAN": {"a_A": 4.069}, "PBEsol": {"a_A": 4.073}, "LDA": {"a_A": 4.039}, "gap_eV": {"r²SCAN+rVV10": 3.58, "r²SCAN": 3.61, "PBEsol": 2.99, "LDA": 2.96, "HSE06": 4.34}, "last_filled_and_first_empty_levels'_shifts_from_the_wurtzite_phase_eV": {"HSE06": [0.8, -0.16]}}, "zinc blende": {"search": "PET-MAD relaxed 51 starts, of which 51 kept this phase, and r²SCAN+rVV10 refined 2.", "r²SCAN+rVV10": {"a_A": 4.377, "volume_per_cation_site_A3": 20.96, "by_element": {"Al": {"coordination": 4.0, "bond_A": 1.891, "bader_charge_e": 2.49}, "Hf": {"coordination": 4.0, "bond_A": 2.023, "bader_charge_e": 2.3}, "Be": {"coordination": 3.9, "bond_A": 1.836, "bader_charge_e": 1.73}, "N": {"coordination": 4.0, "bond_A": 1.894, "bader_charge_e": -2.45}}}, "r²SCAN": {"a_A": 4.382}, "PBEsol": {"a_A": 4.386}, "LDA": {"a_A": 4.352}, "gap_eV": {"r²SCAN+rVV10": 3.18, "r²SCAN": 3.22, "PBEsol": 2.59, "LDA": 2.61, "HSE06": 3.84}, "last_filled_and_first_empty_levels'_shifts_from_the_wurtzite_phase_eV": {"HSE06": [0.17, -1.3]}}}, "r²SCAN+rVV10_structure_of_the_wurtzite_phase": {"cell_A": [[9.348, 0.0, 0.0], [0.0, 10.794, 0.0], [0.0, 0.0, 9.934]], "fractional_positions": {"Al": "0.0013 0.0004 0.9991; 0.1675 0.2482 0.9993; 0.0013 0.1659 0.2501; 0.1641 0.4143 0.2452; 0.0028 0.9998 0.5005; 0.1664 0.2417 0.5007; 0.9998 0.1664 0.7498; 0.1662 0.4146 0.7546; 0.9992 0.5001 0.9997; 0.1657 0.7522 0.9994; 0.0051 0.6674 0.2516; 0.1686 0.9198 0.2543; 0.9965 0.4995 0.5019; 0.1664 0.7587 0.5013; 0.0012 0.6665 0.7498; 0.1697 0.9196 0.7462; 0.3324 0.0015 0.9980; 0.4985 0.2492 0.9950; 0.3326 0.1645 0.2540; 0.5008 0.4078 0.2440; 0.5012 0.2424 0.5041; 0.3353 0.1676 0.7456; 0.3356 0.4984 0.9967; 0.4964 0.7546 0.9943; 0.3283 0.6702 0.2458; 0.4948 0.9243 0.2551; 0.4978 0.7602 0.5053; 0.3330 0.6672 0.7543; 0.4972 0.9215 0.7463; 0.6660 0.0007 0.9991; 0.8337 0.2487 0.9993; 0.6664 0.1653 0.2493; 0.8360 0.4113 0.2504; 0.6648 0.0003 0.5004; 0.8335 0.2482 0.5005; 0.6646 0.1698 0.7496; 0.8312 0.4154 0.7503; 0.6647 0.4942 0.9900; 0.8371 0.7525 0.9943; 0.8364 0.9219 0.2511; 0.6695 0.4949 0.5098; 0.8355 0.7517 0.5053; 0.6643 0.6641 0.7520; 0.8326 0.9188 0.7499", "Be": "0.3326 0.0025 0.5048; 0.5031 0.4116 0.7578", "Hf": "0.3363 0.4975 0.5001; 0.6659 0.6660 0.2437", "N": "0.0020 0.0012 0.1905; 0.1670 0.2491 0.1905; 0.9983 0.1651 0.4405; 0.1561 0.4100 0.4371; 0.9995 0.0000 0.6912; 0.1655 0.2506 0.6911; 0.0002 0.1665 0.9408; 0.1657 0.4163 0.9451; 0.9984 0.5012 0.1915; 0.1653 0.7525 0.1906; 0.0010 0.6670 0.4428; 0.1704 0.9216 0.4434; 0.0001 0.4995 0.6921; 0.1674 0.7500 0.6915; 0.0010 0.6663 0.9405; 0.1666 0.9170 0.9390; 0.3313 0.0017 0.1884; 0.4987 0.2446 0.1878; 0.3339 0.1636 0.4436; 0.5137 0.4084 0.4343; 0.3331 0.0020 0.6858; 0.5005 0.2558 0.6932; 0.3321 0.1666 0.9381; 0.4985 0.4148 0.9379; 0.3347 0.5002 0.1955; 0.4887 0.7585 0.1863; 0.3340 0.6774 0.4374; 0.4969 0.9216 0.4436; 0.3353 0.4987 0.7025; 0.4991 0.7509 0.6950; 0.3319 0.6671 0.9441; 0.4995 0.9193 0.9384; 0.6665 0.9985 0.1911; 0.8345 0.2474 0.1908; 0.6688 0.1652 0.4401; 0.8330 0.4163 0.4414; 0.6670 0.0017 0.6912; 0.8338 0.2498 0.6908; 0.6674 0.1666 0.9410; 0.8352 0.4153 0.9406; 0.6678 0.4870 0.1837; 0.8452 0.7562 0.1871; 0.6649 0.6658 0.4502; 0.8335 0.9157 0.4419; 0.6620 0.4973 0.6979; 0.8323 0.7496 0.6951; 0.6662 0.6670 0.9485; 0.8335 0.9182 0.9407"}}, "run_times": ["one phase's search with PET-MAD, and its r²SCAN+rVV10 relaxations in our DFT code, 6 runs (96 atoms): 110 to 329 s each on 8 vCPUs (AMD EPYC, Intel Xeon).", "one route's r²SCAN+rVV10 relaxations and elastic bands in our DFT code, with starts and steps from PET-MAD (96 atoms): 600 s on 8 vCPUs (Intel Xeon).", "r²SCAN+rVV10 single points in our DFT code, with a search for lower electronic states and Bader charges (96 atoms): 497 s on 8 vCPUs (AMD EPYC).", "the phases, bands and saddle relaxed again in r²SCAN, in our DFT code, with steps from PET-MAD (96 atoms): 350 s on 8 vCPUs (Intel Xeon).", "r²SCAN single points in our DFT code, with a search for lower electronic states (96 atoms): 439 s on 8 vCPUs (Intel Xeon).", "the phases, bands and saddle relaxed again in PBEsol, in our DFT code, with steps from PET-MAD (96 atoms): 377 s on 8 vCPUs (AMD EPYC).", "PBEsol single points in our DFT code, with a search for lower electronic states (96 atoms): 95 s on 8 vCPUs (Intel Xeon).", "the phases, bands and saddle relaxed again in LDA, in our DFT code, with steps from PET-MAD (96 atoms): 308 s on 8 vCPUs (AMD EPYC).", "LDA single points in our DFT code, with a search for lower electronic states (96 atoms): 51 s on 8 vCPUs (AMD EPYC).", "HSE06 single points in our DFT code, with a search for lower electronic states (96 atoms): 36 s on one H100."]}